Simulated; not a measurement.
{"formula": "Ca4InGeN2", "space_group": "Amm2", "property": "Bader charges", "method": {"name": "r²SCAN, with Bader's analysis of the density", "program": "our DFT code", "known_error": "In our tests on over 100 crystals, our DFT code's and VASP's mean charges of an element differed by 0.01 e in the median, and by about 0.3 e at most, in perchlorates, where our DFT code's match a calculation with all the electrons."}, "notes": ["A Bader charge is not an oxidation state: in a salt it's usually smaller, and in an alloy it also counts how the atoms share the space.", "Our own script averages the atoms' charges, and gives any maximum of the density on a bond between two like atoms of a non-metal or metalloid to those atoms.", "Electrons between the atoms, as in an electride, count as an atom's unless the density has a maximum there."], "structure": {"cell": {"a": 4.831, "b": 3.502, "c": 19.567}, "sites": [["Ca", "2a", 0, 0, 0], ["Ca", "2a", 0, 0, 0.1661], ["Ca", "2b", 0.5, 0, 0.3977], ["Ca", "2b", 0.5, 0, 0.5647], ["In", "2a", 0, 0, 0.8187], ["Ge", "2b", 0.5, 0, 0.7406], ["N", "2a", 0, 0, 0.5846], ["N", "2b", 0.5, 0, 0.9782]], "relaxed_in": "r²SCAN", "starting_structure": "a calculated one from the Open Quantum Materials Database"}, "values": {"mean_charges_e": {"Ca": 1.38, "In": -0.51, "Ge": -1.02, "N": -1.98}, "mean_basin_volumes_Å3": {"Ca": 14.1, "In": 34.3, "Ge": 34.7, "N": 20.1}}, "ground_state": {"method": "r²SCAN", "program": "our DFT code", "energy_above_hull_meV_per_atom": 60, "magnetic_order": "none"}, "run_times": {"this_property": ["Our DFT code, r²SCAN single point with Bader charges (8 atoms, 560 k-points): 32 s on 4 vCPUs (AMD EPYC)."]}}